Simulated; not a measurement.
{"series": "Capture at the levels of Rh_Ga in wurtzite GaN", "what_changes": "the charge", "about": "These values are gathered from the members' own records, and the series may have further members that aren't given here. A pair of members is compared in the methods that have both. The methods disagree on it if two put it in opposite orders, each by more than any stated margin, and it's otherwise too close to tell if one is within that margin. Signs are counted likewise. A percentage is null where the mean size is within the margin. Agreement between methods doesn't show that they're right.", "quantities": [{"quantity": "the level above the valence band, in eV", "methods_and_checks": ["DFT, in supercells of 120 to 224 sites, with the screened hybrid HSE06, r²SCAN with 1/ε∞ of exact exchange (DD-r²SCAN), the middle-range hybrid HISS and plain r²SCAN. Each has its own band edges and its own curves, along the line between the two charges' minima. A small v is a vacancy. HSE06's levels passed their lab check, missing 55 measured ones, mostly in Si, Ge and GaN, by 0.13 eV on average (10% of the gap), while HISS's and r²SCAN's failed it. HSE06's differences within a host missed by 0.14 eV, nearly their own mean size, its only three in oxides were about 0.4 eV too shallow, and no gate oxide or silicon nitride was checked."], "members": [{"member": "(+2/+1)", "HSE06": 0.87, "DD-r²SCAN": 1.03, "r²SCAN": 0.52}, {"member": "(+1/0)", "HSE06": 1.43, "DD-r²SCAN": 1.58, "HISS": 1.54, "r²SCAN": 1.08}, {"member": "(0/-1)", "HSE06": 2.04, "DD-r²SCAN": 2.14, "HISS": 2.15, "r²SCAN": 1.65}]}, {"quantity": "the mean of the two charges' relaxation energies, in eV", "methods_and_checks": ["DFT, in supercells of 120 to 224 sites, with the screened hybrid HSE06, r²SCAN with 1/ε∞ of exact exchange (DD-r²SCAN), the middle-range hybrid HISS and plain r²SCAN. Each has its own band edges and its own curves, along the line between the two charges' minima. A small v is a vacancy. These missed their lab check: 20 in HSE06, mostly in GaN, were too large by 0.17 eV on average (53% of their mean), as an offset and not a factor, though changes within a host were good to 28%."], "members": [{"member": "(+2/+1)", "HSE06": 0.61, "DD-r²SCAN": 0.62, "HISS": 0.69, "r²SCAN": 0.52}, {"member": "(+1/0)", "HSE06": 0.6, "DD-r²SCAN": 0.62, "HISS": 0.68, "r²SCAN": 0.52}, {"member": "(0/-1)", "HSE06": 0.65, "DD-r²SCAN": 0.66, "HISS": 0.73}]}, {"quantity": "the classical barrier to capturing an electron, in eV, where the level is in the gap and the curves give one under 2.5", "methods_and_checks": ["DFT, in supercells of 120 to 224 sites, with the screened hybrid HSE06, r²SCAN with 1/ε∞ of exact exchange (DD-r²SCAN), the middle-range hybrid HISS and plain r²SCAN. Each has its own band edges and its own curves, along the line between the two charges' minima. A small v is a vacancy. These missed their lab check: half of 16 in HSE06 were 0.12 to 2.3 eV where the measured activation energy is under 0.09, so a high one doesn't show that the real capture is slow."], "members": [{"member": "(+2/+1)", "note": "HSE06's, DD-r²SCAN's, HISS's and r²SCAN's rest on an extended curve."}, {"member": "(+1/0)", "note": "HSE06's, DD-r²SCAN's, HISS's and r²SCAN's rest on an extended curve."}, {"member": "(0/-1)", "r²SCAN": 0.01}]}, {"quantity": "the classical barrier to capturing a hole, in eV, where the level is in the gap and the curves give one under 2.5", "methods_and_checks": ["DFT, in supercells of 120 to 224 sites, with the screened hybrid HSE06, r²SCAN with 1/ε∞ of exact exchange (DD-r²SCAN), the middle-range hybrid HISS and plain r²SCAN. Each has its own band edges and its own curves, along the line between the two charges' minima. A small v is a vacancy. These missed their lab check: half of 16 in HSE06 were 0.12 to 2.3 eV where the measured activation energy is under 0.09, so a high one doesn't show that the real capture is slow."], "members": [{"member": "(+2/+1)", "HSE06": 0.04, "DD-r²SCAN": 0.09, "HISS": 0.05, "r²SCAN": 0.0}, {"member": "(+1/0)", "note": "HSE06's, DD-r²SCAN's, HISS's and r²SCAN's rest on an extended curve."}, {"member": "(0/-1)", "note": "HSE06's, DD-r²SCAN's, HISS's and r²SCAN's rest on an extended curve."}]}]}